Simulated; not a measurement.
{"formula": "BaSnS2", "space_group": "Pmn2_1", "property": "electric field gradients and quadrupole couplings", "method": {"name": "r²SCAN+rVV10", "program": "dft", "known_error": "In our tests on 74 crystals, 83 quadrupole couplings of various elements lay typically 10% from the measured ones, and within 25% four times in five, though small ones can be far off."}, "notes": ["The gradients are for atoms at rest. Vzz is the tensor's principal value of largest size. A coupling is the size of eQVzz/h, for the isotope's tabulated quadrupole moment Q (Stone, IAEA, INDC(NDS)-0833, 2021). A site's number counts its element's sites in the structure's order.", "Spin–orbit coupling is left out, which can move the gradients at and beside Sn. In our tests it moved some heavy elements' by next to nothing, and Bi's in Bi₂Se₃ by over half."], "caution": "Some of these results are doubtful; see the notes after them.", "structure": {"cell": {"a": 4.239, "b": 11.808, "c": 4.549}, "sites": [["Ba", "2a", 0, 0.1425, 0], ["Sn", "2a", 0, 0.6285, 0.1316], ["S", "2a", 0, 0.3954, 0.2823], ["S", "2a", 0, 0.8749, 0.9914]], "relaxed_in": "r²SCAN+rVV10", "starting_structure": "a calculated one from the Open Quantum Materials Database"}, "values": {"sites": {"Ba": {"Vzz_1e21_V_per_m2": 9.29, "asymmetry": 0.88, "isotope": "137Ba", "quadrupole_coupling_size_MHz": 53.0, "highest_NQR_line_MHz": 29.8}, "Sn": {"Vzz_1e21_V_per_m2": -7.09, "asymmetry": 0.76}, "S1": {"Vzz_1e21_V_per_m2": -7.96, "asymmetry": 0.69, "Vzz_axis": "at 82° to its shortest bond (to Sn)", "isotope": "33S", "quadrupole_coupling_size_MHz": 13.4, "highest_NQR_line_MHz": 7.19}, "S2": {"Vzz_1e21_V_per_m2": 4.36, "asymmetry": 0.33, "Vzz_axis": "along its bonds to Ba and Sn", "isotope": "33S", "quadrupole_coupling_size_MHz": 7.31, "highest_NQR_line_MHz": 3.72}}}, "ground_state": {"method": "r²SCAN+rVV10", "program": "dft", "energy_above_hull_meV_per_atom": 106, "magnetic_order": "none"}, "notes_on_the_results": {"notes": ["By Löwdin's projections, S1's p orbital along the axis of Vzz holds 1.67 electrons, and the two across it 1.48 each on average; S2's p orbital along the axis of Vzz holds 1.53 electrons, and the two across it 1.63 each on average. These counts move charge from anions to cations, so they compare only between sites with like neighbours, and to about 0.03 electron. In our tests an imbalance of under 0.2 electron followed the gradient poorly.", "Where the asymmetry is near 1, Vzz's sign and axis say little.", "The remaining notes are on the crystal's structure and ground state.", "The crystal lies 106 meV per atom above another structure of this formula, a measured one (COD 2106986) in space group P2_1/c.", "At its size, the gap in r²SCAN+rVV10 is typically 20 to 40% too narrow, by our tests, and can be under half the real one."]}, "run_times": {"this_property": ["r²SCAN+rVV10 single point with electric field gradients (8 atoms, 168 k-points): 19 s on 4 vCPUs (Intel Xeon).", "r²SCAN+rVV10 single point (8 atoms, 168 k-points): 37 s on 4 vCPUs (Intel Xeon).", "Together these used 3.7 vCPU-minutes."]}}